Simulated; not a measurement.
{"formula": "SrSe", "space_group": "Fm-3m", "property": "a first look at the phonon spectrum and its stability", "method": {"name": "harmonic phonons in a learned potential, starting from the crystal as relaxed in r²SCAN+rVV10", "program": "the learned potential PET-MAD", "settings": {"potential": "PET-MAD"}, "run_in": "PET-MAD", "by_quantity": ["standard entropy: PET-MAD, harmonic, on a structure that the potential relaxed and DFT didn't, at 298 K", "heat capacity: PET-MAD, harmonic, at constant volume, on a structure that the potential relaxed and DFT didn't, at 298 K", "highest phonon at Γ without LO–TO splitting: PET-MAD, harmonic, on a structure that the potential relaxed and DFT didn't"], "in_general": "The potential, and not DFT, relaxes the crystal. Force constants come from moving each atom in a supercell. A potential has no electric fields or spins, so the LO–TO splitting is missing. In PET-MAD, 14 of 217 non-magnetic crystals known at room temperature have imaginary modes, and nine in ten of the stable ones' entropies lie within 8% of measured ones (CRC Handbook; Robie and Hemingway, 1995). The potential gives the forces, and no DFT is run. Our own scripts relax the crystal, and find the force constants and frequencies at the calculated wavevectors. phonopy interpolates, and the scripts sum over its modes."}, "notes": ["Harmonic phonons in the learned potential PET-MAD, which learned r²SCAN, from moving each atom in a supercell at least 21 Å across. The potential itself relaxed the crystal, to 30.81 Å³ per atom, and every value here is for that structure, which DFT didn't relax. The potential has no electric fields, so a polar insulator's LO–TO splitting is missing, and the top of its spectrum may be too low.", "Dispersion: every mode's frequency in cm⁻¹ along three lines from Γ, in the reciprocal axes of the conventional cell, up to the wave that doubles the primitive cell. A point with * is interpolated."], "structure": {"cell": {"a": 6.242}, "sites": [["Sr", "4a", 0, 0, 0], ["Se", "4b", 0.5, 0.5, 0.5]], "relaxed_in": "r²SCAN+rVV10", "starting_structure": "a measured one from the Crystallography Open Database"}, "values": {"has_no_imaginary_phonon_by_a_learned_potential": true, "lowest_optical_phonon_at_Γ_(negative_if_imaginary)_by_a_learned_potential_in_cm⁻¹": 137, "highest_phonon_at_Γ_without_the_LO_shift_by_a_learned_potential_in_cm⁻¹": 137, "lowest_phonon_among_the_waves_that_double_the_cell_(negative_if_imaginary)_by_a_learned_potential_in_cm⁻¹": 70, "most_imaginary_phonon_(negative_or_0_if_there_is_none)_by_a_learned_potential_in_cm⁻¹": 0, "top_of_the_phonon_spectrum_by_a_learned_potential_in_cm⁻¹": 207, "mean_phonon_frequency_by_a_learned_potential_in_cm⁻¹": 118, "ratio_of_the_lowest_phonon_gap's_upper_edge_to_its_lower_(1_if_there_is_no_gap)_by_a_learned_potential": 1, "zero-point_energy_by_a_learned_potential_in_meV_per_atom": 21.9, "vibrational_entropy_at_298_K_by_a_learned_potential_in_J/(K·mol_of_atoms)": 40.6, "harmonic_heat_capacity_at_298_K_by_a_learned_potential_in_J/(K·mol_of_atoms)": 24.2}, "notes_on_the_results": {"notes": ["Stability: no mode is imaginary at the wavevectors that were calculated, and the interpolation finds none between them, though it can miss a weak instability to a uniform strain.", "At Γ the optical modes are at 137 (×3) cm⁻¹. The whole spectrum's top is 207 cm⁻¹.", "On the zone's boundary, where a wave doubles the cell, the lowest mode at each point is 70 cm⁻¹ at X and 100 cm⁻¹ at L. The softest has 53% of its kinetic energy on Sr and 47% on Se, and moves the atoms mostly across the wavevector.", "The spectrum has no gap wider than 6 cm⁻¹.", "The mean frequency is 118 cm⁻¹. By element it is 115 for Sr and 121 for Se. At 298 K the root-mean-square displacement along one axis is 0.096 Å for Sr and 0.096 Å for Se.", "The zero-point energy is 21.9 meV per atom, and the vibrational free energy, with it, is −46 meV per atom at 298 K, −203 at 600 K and −471 at 1000 K. At 298 K the entropy is 40.6 and the heat capacity at constant volume 24.2 J/(K·mol of atoms), which is 97% of 3R. These leave out anharmonicity, thermal expansion and any part of the electrons or spins.", "Along (ζ, 0, 0), ζ = 0: 0 (×3), 137 (×3); ζ = 1/4*: 34 (×2), 60, 140 (×2), 177; ζ = 1/2: 52 (×2), 109, 139 (×2), 171; ζ = 3/4*: 65 (×2), 126, 139 (×2), 139; ζ = 1: 70 (×2), 106, 140 (×2), 144.", "Along (ζ, ζ, 0), ζ = 0: as above; ζ = 1/4: 42, 56, 77, 132, 138, 201; ζ = 1/2: 77, 97, 117, 129, 141, 167; ζ = 3/4: 85, 99, 108, 130, 143, 147; ζ = 1: 70 (×2), 106, 140 (×2), 144.", "Along (ζ, ζ, ζ), ζ = 0: as above; ζ = 1/8*: 34 (×2), 47, 137 (×2), 179; ζ = 1/4*: 63 (×2), 87, 133 (×2), 207; ζ = 3/8*: 86 (×2), 124 (×2), 129, 188; ζ = 1/2: 100 (×2), 115 (×2), 149, 174."]}, "run_times": {"this_calculation": ["The learned potential PET-MAD, relaxation, and finite-displacement phonons in a supercell (256 atoms, 12 displacements): 19 s on 4 vCPUs (AMD EPYC).", "phonopy, phonon spectrum and thermal properties from given force constants (2 atoms): 1 s on 4 vCPUs (Intel Xeon).", "phonopy, phonon dispersion from given force constants (2 atoms): 1 s on 4 vCPUs (Intel Xeon).", "Together these used 84 vCPU-seconds."]}}